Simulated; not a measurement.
{"formula": "Li3Ni5OF11", "space_group": "P1", "property": "Bader charges", "method": {"name": "r²SCAN+U (U = 2.4 eV on Ni), with Bader's analysis of the density", "program": "our DFT code", "known_error": "In our tests on over 100 crystals, our DFT code's and VASP's mean charges of an element differed by 0.01 e in the median, and by about 0.3 e at most, in perchlorates, where our DFT code's match a calculation with all the electrons."}, "notes": ["Sites are numbered by element in the order of the structure's list, and are given only where an element's atoms differ by 0.05 e or more.", "A Bader charge is not an oxidation state: in a salt it's usually smaller, and in an alloy it also counts how the atoms share the space.", "Our own script averages the atoms' charges, and gives any maximum of the density on a bond between two like atoms of a non-metal or metalloid to those atoms.", "The remaining notes are on the crystal's structure and ground state.", "In our tests on five chlorides and bromides, the gap in r²SCAN with a U was up to 1.5 eV too narrow. We have tested no fluoride, whose gap may be several eV too narrow.", "r²SCAN+U can choose the wrong magnetic order, or give one to a crystal that really has none."], "values": {"mean_charges_e": {"Li": 0.92, "Ni": 1.45, "O": -1.26, "F": -0.79}, "charges_of_unlike_sites_e": {"Ni1": 1.48, "Ni2": 1.48, "Ni3": 1.43, "Ni4": 1.43, "Ni5": 1.42}, "mean_basin_volumes_Å3": {"Li": 3.0, "Ni": 8.9, "O": 13.0, "F": 12.8}}, "structure": {"cell": {"a": 5.087, "b": 5.441, "c": 8.806, "alpha": 74.52, "beta": 89.56, "gamma": 62.64}, "sites": [["Li", "1a", 0, 0, 0], ["Li", "1a", 0.0732, 0.86, 0.3599], ["Li", "1a", 0.5852, 0.8403, 0.8704], ["Ni", "1a", 0.2773, 0.4542, 0.7557], ["Ni", "1a", 0.3008, 0.3999, 0.0966], ["Ni", "1a", 0.5367, 0.9755, 0.4992], ["Ni", "1a", 0.7668, 0.4401, 0.2615], ["Ni", "1a", 0.8144, 0.3589, 0.5971], ["O", "1a", 0.7769, 0.1631, 0.4554], ["F", "1a", 0.2373, 0.1701, 0.2979], ["F", "1a", 0.2558, 0.1821, 0.9548], ["F", "1a", 0.2653, 0.1738, 0.6468], ["F", "1a", 0.3121, 0.6766, 0.8933], ["F", "1a", 0.3179, 0.6771, 0.204], ["F", "1a", 0.3676, 0.6717, 0.5565], ["F", "1a", 0.7193, 0.1712, 0.8034], ["F", "1a", 0.7444, 0.1855, 0.1363], ["F", "1a", 0.8289, 0.6644, 0.3983], ["F", "1a", 0.8274, 0.6591, 0.7087], ["F", "1a", 0.8568, 0.6615, 0.0602]], "relaxed_in": "r²SCAN+U (U = 2.4 eV on Ni)", "starting_structure": "a calculated one from the Alexandria database"}, "ground_state": {"method": "r²SCAN+U", "program": "our DFT code", "energy_above_hull_meV_per_atom": 65, "magnetic_order": "ferrimagnetic"}, "run_times": {"this_property": ["Our DFT code, r²SCAN+U single point with Bader charges (20 atoms, 192 k-points, spin-polarised): 3.8 min on 16 vCPUs (Intel Xeon)."]}}